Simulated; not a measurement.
{"series": "Exchange of hydroxide, oxide or water for Cl⁻, and a proton, to give Cr(VI) with n × chloride, at a net charge of −1", "what_changes": "the number of ligands, n", "about": "These values are gathered from the members' own records, and the series may have further members that aren't given here. A pair of members is compared in the methods that have both. The methods disagree on it if two put it in opposite orders, each by more than any stated margin, and it's otherwise too close to tell if one is within that margin. Signs are counted likewise. A percentage is null where the mean size is within the margin. Agreement between methods doesn't show that they're right.", "quantities": [{"quantity": "log₁₀ K of exchange, with 12 outer waters", "methods_and_checks": ["Single points in def2-TZVPD and SMD water, with any CCSD(T) in a local approximation (DLPNO) and near its basis limit, on B3LYP-D4's structures and vibrations of the lowest forms that a learned potential proposed, at 25 °C. Any CCSD(T) has ωB97M-V's outer waters. All methods share their arrangements, which scatter by about 6 kJ/mol a solute, so small differences between members may be chance. We found too few measured constants of this sort to check it. As a rough guide, this is the check of our binding constants. Against 553 binding constants that were measured, or follow from measured constants, ωB97M-V's values with 12 outer waters were 2.5 powers of ten off on average (50% of their mean size), with a mean error of +1.8.", "The local approximation can err more for a metal's oxo ions than for other species. On seven such reactions it was within 0.04 eV of canonical CCSD(T) for four, and off by 1.0, 2.2 and 2.3 powers of ten for the rest, the last being for HMnO₄'s pKa with no outer waters, which it puts at −2.0 against the canonical −4.3 (about 50% off)."], "members": [{"member": "n = 1", "note": "[CrO₃(OH)]⁻ + Cl⁻ + H⁺ ⇌ [CrO₃Cl]⁻ + H₂O. Its record lists a doubt.", "ωB97M-V": -1.4, "PBE0-D3(BJ)": -3.5, "r²SCAN-D4": -5.1}, {"member": "n = 2", "note": "[CrO₃Cl]⁻ + Cl⁻ + H⁺ ⇌ [CrO₂Cl₂(OH)]⁻. Its record lists a doubt.", "ωB97M-V": -11.7, "PBE0-D3(BJ)": -14.1, "r²SCAN-D4": -13.5}]}, {"quantity": "log₁₀ K of exchange, with no outer waters", "methods_and_checks": ["Single points in def2-TZVPD and SMD water, with any CCSD(T) in a local approximation (DLPNO) and near its basis limit, on B3LYP-D4's structures and vibrations of the lowest forms that a learned potential proposed, at 25 °C. Each species' form was chosen by ωB97M-V, allowing for outer waters, and so needn't be its lowest without them, or in another method. We found too few measured constants of this sort to check it. As a rough guide, this is the check of our binding constants. Against 553 binding constants that were measured, or follow from measured constants, ωB97M-V's values with no outer waters were 9.3 powers of ten off on average (185% of their mean size), with a mean error of +9.3.", "The local approximation can err more for a metal's oxo ions than for other species. On seven such reactions it was within 0.04 eV of canonical CCSD(T) for four, and off by 1.0, 2.2 and 2.3 powers of ten for the rest, the last being for HMnO₄'s pKa with no outer waters, which it puts at −2.0 against the canonical −4.3 (about 50% off)."], "members": [{"member": "n = 1", "note": "[CrO₃(OH)]⁻ + Cl⁻ + H⁺ ⇌ [CrO₃Cl]⁻ + H₂O. Its record lists a doubt.", "ωB97M-V": 6.8, "PBE0-D3(BJ)": 9.7, "r²SCAN-D4": 7.9, "LC-ωPBE-D3(BJ)": 10.1}, {"member": "n = 2", "note": "[CrO₃Cl]⁻ + Cl⁻ + H⁺ ⇌ [CrO₂Cl₂(OH)]⁻. Its record lists a doubt.", "ωB97M-V": -10.2, "PBE0-D3(BJ)": -8.0, "r²SCAN-D4": -8.4, "LC-ωPBE-D3(BJ)": -7.9}]}, {"quantity": "the product's shortest bond from the centre to that ligand, in Å", "methods_and_checks": ["B3LYP-D4 in C-PCM water, with no outer waters. Each species' form was chosen by ωB97M-V, allowing for outer waters, and so needn't be its lowest without them, or in another method."], "members": [{"member": "n = 1", "note": "In [CrO₃Cl]⁻.", "B3LYP-D4": 2.203}, {"member": "n = 2", "note": "In [CrO₂Cl₂(OH)]⁻.", "B3LYP-D4": 2.304}]}]}